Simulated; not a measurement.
{"formula": "AsSe", "space_group": "P-3m1", "property": "Bader charges", "method": {"name": "r²SCAN+rVV10, with Bader's analysis of the density", "program": "our DFT code", "known_error": "In our tests on over 100 crystals, our DFT code's and VASP's mean charges of an element differed by 0.01 e in the median, and by about 0.3 e at most, in perchlorates, where our DFT code's match a calculation with all the electrons."}, "notes": ["Sites are numbered by element in the order of the structure's list, and are given only where an element's atoms differ by 0.05 e or more.", "A Bader charge is not an oxidation state: in a salt it's usually smaller, and in an alloy it also counts how the atoms share the space.", "Our own script averages the atoms' charges, and gives any maximum of the density on a bond between two like atoms of a non-metal or metalloid to those atoms.", "Electrons between the atoms, as in an electride, count as an atom's unless the density has a maximum there."], "caution": "The crystal's structure or ground state is in some doubt; see the notes after the results.", "values": {"mean_charges_e": {"As": 0.41, "Se": -0.41}, "charges_of_unlike_sites_e": {"As1": 0.61, "As2": 0.6, "As3": 0.02, "Se1": -0.37, "Se2": -0.36, "Se3": -0.5}, "mean_basin_volumes_Å3": {"As": 19.8, "Se": 26.2}}, "structure": {"cell": {"a": 3.76, "c": 22.544}, "sites": [["As", "2c", 0, 0, 0.1303], ["As", "2d", "1/3", "2/3", 0.2856], ["As", "2d", "1/3", "2/3", 0.529], ["Se", "2c", 0, 0, 0.3504], ["Se", "2d", "1/3", "2/3", 0.0658], ["Se", "2d", "1/3", "2/3", 0.7918]], "relaxed_in": "r²SCAN+rVV10", "starting_structure": "a guess, made by putting other elements into a known structure and scaling its cell"}, "ground_state": {"method": "r²SCAN+rVV10", "program": "our DFT code", "energy_above_hull_meV_per_atom": 35, "magnetic_order": "none"}, "notes_on_the_results": {"notes": ["The remaining notes are on the crystal's structure and ground state.", "Another structure of this formula, a measured one (COD 9013605) in space group P2_1/c, made of separate As₄Se₄ molecules, lies 30 meV per atom below the crystal.", "The ground state's bands, in r²SCAN+rVV10, touch or overlap only slightly, and that functional can close a real gap."]}, "run_times": {"this_property": ["Our DFT code, r²SCAN+rVV10 single point with Bader charges (12 atoms, 441 k-points): 18 s on 16 vCPUs (AMD EPYC)."]}}